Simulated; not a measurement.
{"formula": "CaVO3", "space_group": "Pnma", "property": "core-level binding energy in X-ray photoemission", "of": {"line": "O 1s"}, "method": {"name": "r²SCAN+U (U = 1 eV on V) without the valence electrons' spin–orbit coupling, with a core electron taken out of one atom in a supercell of 80 atoms, and the valence electrons relaxed (ΔSCF)", "program": "dft", "known_error": "We have set no line with a U against a measurement. Without one, r²SCAN's own energies in crystals with a gap were usually too high, by up to 1.3 eV for a 1s line and 3.8 for others."}, "notes": ["The spins were started in the crystal's antiferromagnetic order.", "Counted from the valence band's top, an energy tells as much of that top as of the atom's charge, and a spectrum that is counted from the Fermi level would lie higher.", "The sites of O are numbered as the structure lists them, and a value without a site is the mean over its atoms.", "The energies are the calculation's own, with no measured line to set their scale. In the supercell, the DFT code's search for a lower state of the electrons was off. Satellites, vibrations and surfaces are left out.", "The remaining notes are on the crystal's structure and ground state.", "r²SCAN+U can choose the wrong magnetic order, or give one to a crystal that really has none.", "A U can give moments to a compound with one d electron that really has none, as it does the metal SrVO₃, and VO₂, whose ions really pair."], "structure": {"cell": {"a": 5.302, "b": 7.669, "c": 5.296}, "sites": [["Ca", "4c", 0.036, 0.25, 0.4961], ["V", "4a", 0, 0, 0], ["O", "4c", 0.4851, 0.25, 0.5677], ["O", "8d", 0.2183, 0.5343, 0.7011]], "relaxed_in": "r²SCAN+U (U = 1 eV on V)", "starting_structure": "a calculated one from the Materials Project"}, "values": {"binding_energy_from_the_valence_band_top_eV": 528.79, "binding_energy_from_the_valence_band_top_by_site_eV": {"O1": 528.52, "O2": 528.93}, "counted_from": "the valence band's top"}, "ground_state": {"method": "r²SCAN+U", "program": "dft", "energy_above_hull_meV_per_atom": 0, "magnetic_order": "antiferromagnetic"}, "notes_on_the_results": {"notes": ["The hole leaves the supercell charged. The DFT code adds 0.25 eV for its periodic images, with the electrons' permittivity of 7.6 to 9.7 that it gives in PBEsol+U."]}, "run_times": {"this_property": ["r²SCAN+U single point (20 atoms, 32 k-points, spin-polarised): 16 s on 4 vCPUs (AMD EPYC).", "r²SCAN+U single point (20 atoms, 108 k-points, spin-polarised): 14 s on 16 vCPUs (AMD EPYC).", "PBEsol+U DFPT permittivity and Born charges with their ground state (20 atoms, 150 k-points, 600-point k-mesh for the field's response in a reduced basis, spin-polarised): 4.2 min on 32 vCPUs (AMD EPYC).", "pydefect, image-charge correction: 2 s on 4 vCPUs (AMD EPYC).", "r²SCAN+U ΔSCF core-level binding energy from a ground state and a core-hole run, 2 runs (80 atoms, 2×2×2 k-mesh, spin-polarised): 2.7 to 7.8 min each on 16 vCPUs (AMD EPYC).", "r²SCAN single point (20 atoms, 32 k-points, spin-polarised): 28 s on 4 vCPUs (AMD EPYC).", "r²SCAN ΔSCF core-level binding energy from a ground state and a core-hole run, 2 runs (80 atoms, 3×3×3 k-mesh, spin-polarised): 11 min each on 16 vCPUs (AMD EPYC).", "Together these used 11 vCPU-hours."]}}